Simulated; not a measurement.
{"formula": "Ag2GeS3", "space_group": "Cmc2_1", "property": "band gap's change with temperature", "method": {"name": "the non-adiabatic theory of Allen, Heine and Cardona, with r²SCAN's electrons and harmonic phonons from displaced atoms in a supercell", "program": "VASP 6.6.1, with our DFT code for the Born charges and the electronic permittivity; UPET 0.3.1 for the learned potentials; phonopy 4.13.0 to test the phonons; and our own scripts for the force constants, the longest polar waves and Fröhlich's estimate", "known_error": "In our tests on tetrahedral group IV, III–V and II–VI semiconductors, 12 slopes near 300 K were typically 12% off measurement, mostly too gentle, and 15 zero-point shifts 40% off (most against the values in Miglio et al., arXiv:2011.12765), mostly too large in size, but other crystals may err far more: in LiH the method missed nearly all of the gap's measured fall from 0 to 300 K."}, "notes": ["Each shift, and each change of the cell, is from the static crystal, whose atoms are at rest. A band edge's shift is positive upward in energy. The edges' wave vectors are the ground state's, and a real or warm crystal may order its valleys otherwise. Excitons, spin–orbit coupling and the phonons' anharmonicity are left out.", "The phonons were calculated in one supercell, of 96 atoms and with one wave vector for its electrons, and interpolated to a mesh of 12×12×12, with a correction for longer polar waves.", "The interpolation has the atoms' dipoles but not their quadrupoles, which overstates the piezoelectric coupling to sound, and can steepen the gap's fall by a few hundredths of a meV/K.", "The real gap of some compounds of Ag widens with warming. If this is such a crystal, even the slope's sign may be wrong. After our tests, and with our DFT code, this method gave PbTe +0.03 meV/K in all and −0.08 at a fixed lattice, against a measured +0.3 to +0.5 (quoted in arXiv:1809.02643).", "Fröhlich's binding, αħω, is what the field of the polar phonons alone would give a carrier at its band edge, and is only for comparison. Its mass is the square of the mean of √m over directions and over the edge's bands, a polar phonon's energy from the edge.", "A band edge's k is in the reciprocal vectors of the cell that is given.", "The remaining notes are on the crystal's structure and ground state.", "r²SCAN puts Cu's and Ag's filled d levels too high, so such a compound's gap is typically 0.6 to 1.1 eV too narrow, and can close."], "caution": "Some of these results are doubtful; see the notes after them.", "structure": {"cell": {"a": 11.814, "b": 7.04, "c": 6.451}, "sites": [["Ag", "8b", 0.1549, 0.1475, 0], ["Ge", "4a", 0, 0.3407, 0.4713], ["S", "4a", 0, 0.3592, 0.8348], ["S", "8b", 0.1565, 0.1956, 0.3889]], "relaxed_in": "r²SCAN", "starting_structure": "a calculated one from the Materials Project"}, "values": {"slope_at_300_K_meV_per_K": null, "zero_point_shift_meV": null, "shift_at_300_K_meV": null, "change_from_0_to_300_K_meV": null, "band_gap_at_300_K_in_r²SCAN_eV": null, "by_vibrations_at_a_fixed_lattice": {"slope_at_300_K_meV_per_K": -0.06, "zero_point_shift_meV": -81, "shift_at_300_K_meV": -69}, "valence_edge_at_a_fixed_lattice": {"at": "a point near k = (1, 0.22, 0)", "slope_at_300_K_meV_per_K": -0.08, "zero_point_shift_meV": 37, "shift_at_300_K_meV": 3}, "conduction_edge_at_a_fixed_lattice": {"at": "Γ", "slope_at_300_K_meV_per_K": -0.14, "zero_point_shift_meV": -44, "shift_at_300_K_meV": -66}, "frohlich_coupling": {"hole": 0.95, "electron": 0.41}, "frohlich_binding_meV": {"hole": 27, "electron": 12}, "frohlich_mass_m_e": {"hole": 0.97, "electron": 0.18}, "mean_electronic_permittivity": 7.2, "mean_static_permittivity": 10.4, "mean_polar_phonon_meV": 29, "mean_phonon_meV": 22, "rms_displacement_along_one_axis_pm": {"S": {"0 K": 5.6, "300 K": 14.1}, "Ge": {"0 K": 4.3, "300 K": 10.8}, "Ag": {"0 K": 6.0, "300 K": 20.8}}}, "ground_state": {"method": "r²SCAN", "program": "our DFT code", "energy_above_hull_meV_per_atom": 5, "band_gap_eV": 0.94, "magnetic_order": "none"}, "notes_on_the_results": {"notes": ["The thermal expansion is left out, since in the learned potential PET-OMAD, which relaxes the structure in place of DFT, some modes change so steeply with strain that the approximation fails by 300 K, as it does near a soft mode or in a very anharmonic crystal.", "Taken at face value it gives a mean linear coefficient of 3.9 × 10⁻⁶/K.", "Without the expansion there are no totals, and the values at a fixed lattice aren't those of a real crystal.", "Halving that mesh moves the shifts at 0 and 300 K by 13 and 7 meV, and the slope by 0.02 meV/K.", "The valence edge's shift was taken 0.10 Å⁻¹ from it, at the nearest point that the sums' meshes hold, which makes it less sure.", "Ag moves so far that anharmonicity, which is left out, probably matters at 300 K.", "In VASP's runs for the vibrations, the gap between the wave vectors of the ground state's edges is 0.91 eV before any shift.", "The remaining notes are on the crystal's structure and ground state.", "The crystal lies 5 meV per atom above another structure of this formula, one from our own calculations in space group Cc."]}, "run_times": {"this_property": ["Our DFT code, r²SCAN single point (12 atoms, 96 k-points): 24 s on 4 vCPUs (Intel Xeon).", "Our DFT code, r²SCAN DFPT permittivity and Born charges with their ground state (12 atoms, 96 k-points, further k-points of its own for the field's response): 66 s on 16 vCPUs (AMD EPYC).", "The learned potential PET-OMAD, relaxation, and quasi-harmonic phonons in supercells (12-atom unit cell): 96 s on 4 vCPUs (AMD EPYC).", "Our DFT code, r²SCAN single point with band energies (12 atoms, 96 k-points, bands at 1 k-point): 9 s on 4 vCPUs (AMD EPYC)."]}}